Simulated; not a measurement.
{"formula": "MgV2O6", "space_group": "C2/m", "property": "electric field gradients and quadrupole couplings", "method": {"name": "r²SCAN", "program": "dft", "known_error": "In our tests on 74 crystals, 83 quadrupole couplings of various elements lay typically 10% from the measured ones, and within 25% four times in five, though small ones can be far off."}, "notes": ["The gradients are for atoms at rest. Vzz is the tensor's principal value of largest size. A coupling is the size of eQVzz/h, for the isotope's tabulated quadrupole moment Q (Stone, IAEA, INDC(NDS)-0833, 2021). A site's number counts its element's sites in the structure's order.", "The remaining notes are on the crystal's structure and ground state.", "A crystal with this formula and space group has been made, but this one began from another, predicted structure, and needn't have the same arrangement of atoms.", "In our tests on thirteen oxides of pentavalent V, the gap in r²SCAN was from 13% narrower than the measured one to 30% wider, and more often wider."], "caution": "Some of these results are doubtful; see the notes after them.", "values": {"sites": {"Mg": {"Vzz_1e21_V_per_m2": -1.78, "asymmetry": 0.87, "isotope": "25Mg", "quadrupole_coupling_size_MHz": 8.58, "highest_NQR_line_MHz": 2.32}, "V": {"Vzz_1e21_V_per_m2": -2.28, "asymmetry": 0.75, "Vzz_axis": "at 50° to its shortest bond (to O)", "isotope": "51V", "quadrupole_coupling_size_MHz": 2.86, "highest_NQR_line_MHz": 0.576}, "O1": {"Vzz_1e21_V_per_m2": -2.77, "asymmetry": 0.01, "isotope": "17O", "quadrupole_coupling_size_MHz": 1.72, "highest_NQR_line_MHz": 0.515}, "O2": {"Vzz_1e21_V_per_m2": 4.43, "asymmetry": 0.88, "isotope": "17O", "quadrupole_coupling_size_MHz": 2.74, "highest_NQR_line_MHz": 0.741}, "O3": {"Vzz_1e21_V_per_m2": -3.73, "asymmetry": 0.54, "isotope": "17O", "quadrupole_coupling_size_MHz": 2.31, "highest_NQR_line_MHz": 0.659}}}, "structure": {"cell": {"a": 9.733, "b": 3.46, "c": 6.996, "beta": 98.61}, "sites": [["Mg", "2a", 0, 0, 0], ["V", "4i", 0.2523, 0, 0.6903], ["O", "4i", 0.1035, 0, 0.7694], ["O", "4i", 0.2217, 0, 0.392], ["O", "4i", 0.3791, 0, 0.8815]], "relaxed_in": "r²SCAN", "starting_structure": "a calculated one from the Alexandria database"}, "ground_state": {"method": "r²SCAN", "program": "dft", "energy_above_hull_meV_per_atom": 19, "magnetic_order": "none"}, "notes_on_the_results": {"notes": ["By Löwdin's projections, V's d orbitals hold 3.22 electrons, and dxy + dx²−y² − (dxz + dyz)/2 − dz² is −0.13, with z along the axis of Vzz. These counts move charge from anions to cations, so they compare only between sites with like neighbours, and to about 0.03 electron. A positive imbalance makes Vzz more positive, but uneven p orbitals, which aren't counted, often outweigh it.", "Where the asymmetry is near 1, Vzz's sign and axis say little.", "The remaining notes are on the crystal's structure and ground state.", "The crystal lies 19 meV per atom above another structure of this formula, one built by analogy with a form of NiV₂O₆, in space group C2/c.", "Another structure of this formula, a measured one (COD 1522587) in space group C2/m too but 13% smaller in volume, lies 6 meV per atom below the crystal."]}, "run_times": {"this_property": ["r²SCAN single point with electric field gradients (9 atoms, 384 k-points): 14 s on 4 vCPUs (AMD EPYC).", "r²SCAN single point (9 atoms, 384 k-points): 16 s on 4 vCPUs (AMD EPYC).", "Together these used 2.0 vCPU-minutes."]}}